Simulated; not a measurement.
{"formula": "AgInTe2", "space_group": "I-42d", "property": "surface energy and band edges", "of": {"face": "(1 0 1)", "terminations": ["Ag, with Te at 0.72 Å and Ag at 1.44 Å beneath it as cut", "Te, with In at 0.75 Å, Te at 1.47 Å and In at 2.19 Å beneath it as cut"]}, "method": {"name": "r²SCAN+rVV10 on a slab, with HSE06 for the band edges that are marked so", "program": "dft", "known_error": "In our tests on ten faces, ionisation energies were on average 0.4 eV off in HSE06 and 0.8 in r²SCAN, and up to 1.1 and 1.7 too low (MgO), and seven faces' affinities 0.3 and 0.4 eV off on average, and up to 0.9 and 1.2; the surface energy is untested."}, "notes": ["The cut breaks 6.5 Ag–Te (2.78 Å) and 2.2 In–Te (2.81 Å) bonds per nm², for the two new faces together.", "The slab's two sides differ, so its energy and stress are their means, and any pair of numbers is in the order of the terminations.", "The slab is bare and stoichiometric. A learned potential (PET-OMat) chose its cut and starting positions, from which r²SCAN+rVV10 relaxed it, with its middle held. A reconstruction may have been missed.", "The remaining notes are on the crystal's structure and ground state.", "r²SCAN+rVV10 puts Cu's and Ag's filled d levels too high, so such a compound's gap is typically 0.6 to 1.1 eV too narrow, and can close.", "With spin–orbit coupling a gap in r²SCAN+rVV10 is usually too narrow, so it needn't be nearer the real one than the gap without."], "caution": "Some of these results are doubtful; see the notes after them.", "values": {"mean_surface_energy_J_per_m2": 0.41, "ionisation_energy_eV": [5.14, 5.2], "electron_affinity_eV": [4.59, 4.65], "ionisation_energy_hse06_eV": [5.39, 5.46], "electron_affinity_hse06_eV": [4.4, 4.47], "mean_tensile_surface_stress_averaged_over_directions_N_per_m": 0.2, "outer_atoms_move_out_from_slab_middle_A": [{"Ag": -1.14}, {"Te": -0.12}]}, "structure": {"cell": {"a": 6.481, "c": 12.74}, "sites": [["Ag", "4a", 0, 0, 0], ["In", "4b", 0, 0, 0.5], ["Te", "8d", 0.2459, 0.25, 0.125]], "relaxed_in": "r²SCAN+rVV10", "starting_structure": "a measured one from the Crystallography Open Database", "slab": {"atoms": 32, "thickness_A": 23.1, "surface_cell": {"a": 6.48, "b": 7.85, "gamma": 114.4}}}, "ground_state": {"method": "r²SCAN+rVV10", "program": "dft", "energy_above_hull_meV_per_atom": 0, "magnetic_order": "none"}, "notes_on_the_results": {"notes": ["Relaxing forms new Ag–Ag bonds of 2.99 Å.", "It moves Ag atoms by up to 1.4 Å, so the values are of a face that has rearranged, and may no longer end as it was cut.", "The values leave out spin–orbit coupling, which takes the crystal's gap from 0.56 to 0.37 eV, and can move both band edges."]}, "run_times": {"this_property": ["The learned potential PET-OMat, first guess at the structure, which DFT may not use (8 atoms): 10 s on 4 vCPUs (AMD EPYC).", "The learned potential PET-OMat, screening and relaxations of candidate slabs, 3 runs (at most 128 atoms): from 48 s (1 face) to 4.6 min (13 faces) on 16 vCPUs, summing to 6.3 min.", "r²SCAN+rVV10 relaxation in a fixed cell, 6 runs (cell with vacuum): from 4.1 min (24 atoms, 12 k-points, 4 steps) to 19 min (48 atoms, 8 k-points, 6 steps) on 16 vCPUs, summing to 54 min.", "r²SCAN+rVV10 single point, 14 runs: from 30 s (24 atoms, 16 k-points, cell with vacuum) to 4.0 min (40 atoms, 16 k-points, cell with vacuum) on 16 vCPUs, summing to 22 min.", "r²SCAN+rVV10 single point, 3 runs (8 atoms): from 19 s (128 k-points) to 36 s (120 k-points) on 4 vCPUs (AMD EPYC), summing to 86 s.", "r²SCAN+rVV10 single point with band energies, 3 runs (cell with vacuum): from 4.0 min (40 atoms, 16 k-points, bands at 20 k-points) to 16 min (48 atoms, 15 k-points, bands at 14 k-points) on 16 vCPUs, summing to 26 min.", "r²SCAN+rVV10 single point with band energies (8 atoms, 75 k-points, bands at 1 k-point): 19 s on 4 vCPUs (AMD EPYC).", "HSE06 single point, 5 runs: from 58 s (8 atoms, 75 k-points) to 21 min (24 atoms, 9 k-points, cell with vacuum) on 16 vCPUs, summing to 56 min.", "Together these used 44 vCPU-hours.", "These runs were for 4 cuts of its faces together."]}}